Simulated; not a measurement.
{"formula": "La8AuSn2", "space_group": "C2/m", "property": "Mössbauer parameters", "of": {"nucleus": "119Sn"}, "method": {"name": "r²SCAN", "program": "dft", "known_error": "In our tests its isomer shifts missed 27 measured ones by 0.12 mm/s on average, and its splittings were typically a quarter off, and too large for tin(II)."}, "notes": ["The parameters are for atoms at rest. Velocities are for the γ ray of 23.87 keV. The splitting has the sign of eQVzz, for the excited level's tabulated quadrupole moment Q of −132 mb (Stone, IAEA, INDC(NDS)-0833, 2021).", "The isomer shift is against CaSnO₃ or SnO₂, from the density at the nucleus by a straight line that is fitted to the measured shifts of 27 sites. How well it ranks similar crystals hasn't been tested.", "Spin–orbit coupling is left out, which can move the gradients at and beside Au and Sn. In our tests it moved some heavy elements' by next to nothing, and Bi's in Bi₂Se₃ by over half."], "structure": {"cell": {"a": 20.315, "b": 5.311, "c": 7.069, "beta": 106.31}, "sites": [["La", "4i", 0.0902, 0, 0.4653], ["La", "4i", 0.1536, 0, 0.9932], ["La", "4i", 0.2827, 0, 0.6902], ["La", "4i", 0.4866, 0, 0.2168], ["Au", "2a", 0, 0, 0], ["Sn", "4i", 0.3234, 0, 0.2614]], "relaxed_in": "r²SCAN", "starting_structure": "a calculated one from the Alexandria database"}, "values": {"sites": {"Sn": {"isomer_shift_mm_per_s": 1.84, "quadrupole_splitting_mm_per_s": -0.47, "Vzz_1e21_V_per_m2": 5.44, "asymmetry": 0.46, "Vzz_axis": "at 72° to its shortest bond (to La)"}}}, "ground_state": {"method": "r²SCAN", "program": "dft", "energy_above_hull_meV_per_atom": 51, "magnetic_order": "none"}, "notes_on_the_results": {"notes": ["By Löwdin's projections, Sn's valence shell holds 1.36 s and 3.03 p electrons, of which the p orbital along the axis of Vzz holds 1.00 electrons, and the two across it 1.01 each on average. These counts move charge from anions to cations, so they compare only between sites with like neighbours, and to about 0.03 electron. In our tests an imbalance of under 0.2 electron followed the gradient poorly. In a few test crystals an s electron was worth about +3.6 mm/s of shift, and a p electron −0.4."]}, "run_times": {"this_property": ["r²SCAN single point with electric field gradients, 2 runs (11 atoms): 15 s (240 k-points) and 32 s (576 k-points) on 16 vCPUs (AMD EPYC).", "r²SCAN single point (11 atoms, 240 k-points): 24 s on 16 vCPUs (AMD EPYC).", "Together these used 19 vCPU-minutes."]}}